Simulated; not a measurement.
{"formula": "Eu2PI", "space_group": "R-3m", "property": "phonon spectrum", "method": {"name": "harmonic phonons by finite displacements in r²SCAN+rVV10", "program": "The DFT code for the forces and phonopy 4.13 for the interpolation, with our own scripts for the force constants and sums", "known_error": "In our tests on crystals that r²SCAN makes magnetic metals, the highest optical frequency at Γ, without any longitudinal shift, was typically 4% from the measured one and at worst 19% (12 crystals), but it gave a stable ferromagnet (hcp Co) a large imaginary mode in two programs."}, "notes": ["The force constants are from frozen waves at 8 distinct wavevectors, on a superlattice that is at least 17 Å across.", "The electrons are smeared by 0.15 eV, which weakens any anomaly that comes from the Fermi surface.", "The sums over the modes are given whether or not the crystal survives to each temperature, and leave out anharmonicity, thermal expansion, the electrons' part and the spins' part.", "The k-points can move a metal's low modes far: in our tests a denser mesh raised one by half in one metal, and made a large imaginary one real in another.", "An instability that the Fermi surface causes between the calculated wavevectors could be missed, as could a weak one to a uniform strain.", "The Debye temperature is that of a Debye spectrum with the same mean frequency, and can lie far from the usual one, which rests on the sound waves.", "The dispersion's lines are in the reciprocal axes of the conventional cell, and run from Γ up to the wave that doubles the primitive cell. A point with * is interpolated, which is least sure for the lowest branches, and can make a real mode imaginary.", "Wavevectors q are in the reciprocal axes of the conventional cell.", "The values leave out spin–orbit coupling.", "The remaining notes are on the crystal's structure and ground state.", "r²SCAN can make the volume of a compound of divalent Eu 5% too small."], "caution": "Some of these results are doubtful; see the notes after them.", "structure": {"cell": {"a": 4.354, "c": 22.654}, "sites": [["Eu", "6c", 0, 0, 0.2666], ["P", "3a", 0, 0, 0], ["I", "3b", 0, 0, 0.5]], "relaxed_in": "r²SCAN+rVV10", "starting_structure": "a measured one from the Crystallography Open Database"}, "values": {"has_imaginary_modes": false, "highest_frequency_cm-1": 258, "optical_frequencies_at_gamma_cm-1": [75, 75, 87, 87, 100, 120, 228, 228, 228], "frequencies_at_zone_boundary_cm-1": {"q = (0, 0, 3/2)": [38, 38, 54, 56, 56, 74, 92, 92, 123, 228, 228, 240], "q = (0, 1/2, 1)": [56, 57, 75, 83, 84, 86, 94, 104, 117, 212, 230, 257], "q = (1/2, 0, 1/2)": [64, 68, 71, 78, 81, 89, 95, 100, 116, 213, 230, 258]}, "dispersion_cm-1": {"(ζ, 0, 0)": {"ζ = 0": [0, 0, 0, 75, 75, 87, 87, 100, 120, 228, 228, 228], "ζ = 3/8*": [60, 62, 70, 74, 78, 90, 92, 102, 116, 215, 230, 257], "ζ = 3/4": [35, 40, 59, 77, 85, 88, 93, 101, 113, 224, 230, 247], "ζ = 9/8*": [31, 42, 51, 59, 67, 86, 92, 94, 120, 228, 232, 237], "ζ = 3/2": [56, 57, 75, 83, 84, 86, 94, 104, 117, 212, 230, 257]}, "(ζ, ζ, 0)": {"ζ = 0": [0, 0, 0, 75, 75, 87, 87, 100, 120, 228, 228, 228], "ζ = 1/6*": [40, 60, 70, 71, 78, 85, 92, 104, 113, 219, 233, 250], "ζ = 1/4": [53, 68, 68, 83, 87, 93, 98, 100, 111, 213, 239, 252], "ζ = 1/3*": [63, 71, 73, 78, 93, 96, 96, 98, 111, 210, 247, 247], "ζ = 1/2": [56, 57, 75, 83, 84, 86, 94, 104, 117, 212, 230, 257]}, "(0, 0, ζ)": {"ζ = 0": [0, 0, 0, 75, 75, 87, 87, 100, 120, 228, 228, 228], "ζ = 3/8*": [12, 12, 16, 72, 72, 88, 88, 97, 120, 228, 228, 230], "ζ = 3/4*": [23, 23, 32, 67, 67, 90, 90, 90, 121, 228, 228, 234], "ζ = 9/8*": [33, 33, 46, 60, 60, 81, 92, 92, 122, 228, 228, 238], "ζ = 3/2": [38, 38, 54, 56, 56, 74, 92, 92, 123, 228, 228, 240]}}, "density_of_states": {"bin_width_cm-1": 20, "percent_of_modes": [0, 3, 10, 22, 26, 14, 0, 0, 0, 0, 6, 11, 8]}, "mean_frequency_cm-1": 119, "mean_frequency_by_element_cm-1": {"Eu": 87, "P": 224, "I": 78}, "debye_temperature_of_the_mean_frequency_K": 228, "widest_gap_cm-1": 87, "branch_groups": [{"branches": 9, "range_cm-1": [0, 123], "kinetic_energy_percent": {"Eu": 65, "I": 33}}, {"branches": 3, "range_cm-1": [210, 258], "kinetic_energy_percent": {"P": 94}}], "zero_point_energy_meV_per_atom": 22.1, "vibrational_free_energy_meV_per_atom": {"50 K": 21, "100 K": 14, "200 K": -14, "298 K": -53, "600 K": -218, "1000 K": -496}, "vibrational_entropy_J_per_K_mol_atoms": {"50 K": 7.7, "100 K": 18.8, "200 K": 33.7, "298 K": 43.1, "600 K": 60.2, "1000 K": 72.9}, "isochoric_heat_capacity_J_per_K_mol_atoms": {"50 K": 12.5, "100 K": 19.3, "200 K": 23.1, "298 K": 24.1, "600 K": 24.7, "1000 K": 24.9}, "isochoric_specific_heat_at_298_K_J_per_g_K": 0.208, "mean_on_site_force_constant_N_per_m": {"Eu": 78, "P": 95, "I": 48}, "rms_displacement_along_one_axis_at_298_K_Å": {"Eu": 0.101, "P": 0.099, "I": 0.113}, "rms_displacement_along_one_axis_at_0_K_Å": {"Eu": 0.038, "P": 0.053, "I": 0.043}, "rms_displacement_by_axis_at_298_K_Å": {"Eu": {"c": 0.101, "perpendicular to c": 0.101}, "P": {"c": 0.109, "perpendicular to c": 0.095}, "I": {"c": 0.105, "perpendicular to c": 0.116}}}, "ground_state": {"method": "r²SCAN+rVV10", "program": "dft", "energy_above_hull_meV_per_atom": 0, "magnetic_order": "ferromagnetic", "kind_of_order_is_decided_in_this_method": false}, "notes_on_the_results": {"notes": ["The zone's boundary is listed only where a wave doubles the cell. The softest mode there has 92% of its kinetic energy on Eu, and moves the atoms mostly perpendicular to c.", "It's calculated as a metal, without LO–TO splitting, so if the real crystal has a gap, the top of each band of modes may be too low.", "The forces are those of its calculated ferromagnetic order at 0 K.", "The remaining notes are on the crystal's structure and ground state.", "Its volume ends 6% smaller than in the measured structure from which it began, which is beyond the usual error.", "The magnetic order is undecided, since the lowest states are too close to rank with confidence.", "r²SCAN puts europium's filled 4f states too high, which often closes a gap, and then makes its magnetic order unreliable. In that functional the crystal's electrons nearly fill whole bands, so the real one may well be a semiconductor.", "Spin–orbit coupling takes the ground state's density of states at the Fermi level from 0.41 to 0.97 per eV per atom. So large a change may come from a sharp peak, and is then unreliable.", "r²SCAN+rVV10 can choose the wrong magnetic order in a metal."]}, "run_times": {"this_property": ["r²SCAN+rVV10 single point, 34 runs (spin-polarised): from 24 s (4 atoms, 1,600 k-points) to 12 min (16 atoms, 400 k-points) on 16 vCPUs, summing to 3.0 h.", "phonopy, phonon spectrum and thermal properties from given force constants (4 atoms): 1 s on 4 vCPUs (AMD EPYC).", "phonopy, phonon density of states from given force constants (4 atoms): 1 s on 4 vCPUs (AMD EPYC).", "phonopy, phonon dispersion from given force constants (4 atoms): 1 s on 4 vCPUs (AMD EPYC).", "Together these used 48 vCPU-hours."]}}